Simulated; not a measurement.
{"formula": "BaTa2N4", "space_group": "Cc", "property": "Seebeck coefficient against doping and temperature", "of": {"carriers": "holes"}, "method": {"name": "Boltzmann equation at a constant relaxation time, on HSE06's bands with spin–orbit coupling, as our own script fitted them to its levels and r²SCAN's", "program": "The DFT code and BoltzTraP2 26.3.1", "known_error": "In our only tests with gaps over 1 eV in r²SCAN, on three oxides and TiCoSb, whose gaps reach 2.2 eV, it fell short of all 14 measured coefficients, typically by a third."}, "notes": ["BoltzTraP2 interpolated the bands from 282 k-points that symmetry leaves distinct, and misses further points near the edges by about 1 meV.", "Each mass is that of one parabolic band with as many holes and the same conductivity or Seebeck coefficient.", "The values without an axis are for grains of all orientations side by side. In so low a symmetry the axes are the conductivity's principal ones, which are found anew at each doping and temperature.", "While one sign of carrier conducts, the coefficient depends on how the relaxation time changes with energy, and not on its length. The second set of values has scattering in proportion to the density of states, which in doped crystals missed measurements by more, nearly always falling short, and sometimes had the wrong sign.", "Doping only moves the Fermi level in the static crystal's bands, which is crude at 10²¹ per cm³. Phonon drag and polarons are left out, and whether the crystal can be so doped or so heated isn't calculated.", "The remaining notes are on the crystal's structure and ground state.", "The gap in r²SCAN is typically 20 to 30% too narrow, by our tests."], "caution": "Some of these results are doubtful; see the notes after them.", "structure": {"cell": {"a": 8.543, "b": 13.991, "c": 6.14, "beta": 132.33}, "sites": [["Ba", "4a", 0, 0.1111, 0], ["Ta", "4a", 0.0827, 0.4337, 0.7185], ["Ta", "4a", 0.266, 0.2245, 0.7566], ["N", "4a", 0.0222, 0.2399, 0.3421], ["N", "4a", 0.1903, 0.4821, 0.5446], ["N", "4a", 0.2236, 0.3175, 0.9411], ["N", "4a", 0.2824, 0.0967, 0.9079]], "relaxed_in": "r²SCAN", "starting_structure": "a calculated one from the Alexandria database"}, "values": {"net_doping_per_cm3": [1e+18, 1e+19, 1e+20, 1e+21], "seebeck_coefficient_microvolt_per_K": {"300 K": [661, 463, 268, 95], "600 K": [739, 541, 344, 154], "900 K": [780, 582, 384, 189]}, "seebeck_coefficient_with_scattering_by_density_of_states_microvolt_per_K": {"300 K": [608, 411, 218, 60], "600 K": [694, 496, 300, 118], "900 K": [742, 544, 346, 156]}, "seebeck_coefficient_by_axis_microvolt_per_K": {"best conducting": {"300 K": [663, 465, 270, 100], "600 K": [737, 539, 341, 148], "900 K": [770, 571, 373, 175]}, "second": {"300 K": [652, 454, 258, 89], "600 K": [752, 553, 356, 173], "900 K": [802, 604, 406, 215]}, "third": {"300 K": [666, 468, 272, 82], "600 K": [734, 536, 339, 157], "900 K": [798, 600, 403, 218]}}, "conductivity_over_relaxation_time_1e18_per_ohm_m_s": {"300 K": [0.0086, 0.086, 0.85, 7.4], "600 K": [0.0071, 0.071, 0.7, 6.3], "900 K": [0.0059, 0.059, 0.59, 5.4]}, "conductivity_over_relaxation_time_by_axis_1e18_per_ohm_m_s": {"best conducting": {"300 K": [0.017, 0.17, 1.7, 15], "600 K": [0.014, 0.14, 1.4, 13], "900 K": [0.012, 0.12, 1.1, 10]}, "second": {"300 K": [0.0045, 0.045, 0.44, 3.6], "600 K": [0.0035, 0.035, 0.35, 3.2], "900 K": [0.0032, 0.032, 0.32, 3.0]}, "third": {"300 K": [0.0041, 0.041, 0.4, 3.6], "600 K": [0.0035, 0.035, 0.34, 2.9], "900 K": [0.003, 0.03, 0.29, 2.7]}}, "fermi_level_below_the_valence_band_top_eV": {"300 K": [-0.14, -0.08, -0.01, 0.08], "600 K": [-0.33, -0.21, -0.09, 0.05], "900 K": [-0.54, -0.37, -0.18, 0.01]}, "conductivity_mass_in_electron_masses": {"300 K": [3.3, 3.3, 3.3, 3.8], "600 K": [4.0, 4.0, 4.0, 4.5], "900 K": [4.8, 4.8, 4.8, 5.2]}, "seebeck_mass_in_electron_masses": {"300 K": [3.7, 3.7, 3.7, 3.4], "600 K": [3.4, 3.4, 3.3, 3.2], "900 K": [3.1, 3.1, 3.1, 2.9]}, "highest_power_factor_over_relaxation_time_1e10_W_per_m_K2_s": {"300 K": 8.2, "600 K": 15, "900 K": 19}, "doping_at_that_power_factor_per_cm3": {"300 K": 4e+20, "600 K": 8e+20, "900 K": 1e+21}, "seebeck_coefficient_at_that_power_factor_microvolt_per_K": {"300 K": 159, "600 K": 175, "900 K": 189}, "gap_of_these_bands_eV": 3.59}, "ground_state": {"method": "r²SCAN", "program": "dft", "energy_above_hull_meV_per_atom": 34, "magnetic_order": "none"}, "notes_on_the_results": {"notes": ["The bands are r²SCAN's, corrected by a fit to HSE06's own levels at 38 k-points. Near the edges the fit misses a point that is left out of it by about 3 meV, on average.", "The bands have a gap of 3.59 eV, against a gap of 2.90 eV in r²SCAN with spin–orbit coupling.", "Within 0.3 eV of their top, the valence bands have maxima at Γ (one valley) and at the zone-boundary point k = (0, 1, 0) (one valley, 0.14 eV lower). Here k is in the reciprocal axes of the conventional cell. Valleys with a barrier of under 15 meV between them count as one.", "The highest power factor is sought among the dopings of 10¹⁷ to 10²¹ per cm³ that give the coefficient the carriers' own sign, and leave the Fermi level within 0.5 eV of the gap. At 900 K it is still rising at one of those limits.", "The remaining notes are on the crystal's structure and ground state.", "The crystal lies 34 meV per atom above another structure of this formula, one from the Materials Project in space group Pa-3."]}, "run_times": {"this_property": ["r²SCAN+SOC single point with band energies, 6 runs (14 atoms, 32 k-points): from 16 s (bands at 8 k-points) to 56 s (bands at 123 k-points) on 16 vCPUs, summing to 3.3 min.", "Gaussian-process model of a hybrid's correction to the bands, 3 runs: 2 to 6 s each on 4 vCPUs (AMD EPYC), summing to 12 s.", "HSE06+SOC single point with band energies, 2 runs (14 atoms, 16 k-points, light settings): 2.7 min (bands at 12 k-points) and 3.2 min (bands at 18 k-points) on 16 vCPUs.", "BoltzTraP2, band interpolation and Boltzmann transport (14 atoms, 22 bands, 282 irreducible k-points): 14 s on 4 vCPUs (AMD EPYC).", "BoltzTraP2, band interpolation and search for valleys (14 atoms, 22 bands, 282 irreducible k-points): 5 s on 4 vCPUs (AMD EPYC).", "Together these used 2.5 vCPU-hours."]}}